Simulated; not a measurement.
{"material": "PbFI on SnSe₂", "family": "stacked monolayers of unlike semiconductors", "design": {"first": "SnSe2", "second": "PbFI"}, "what": "The band offsets of one monolayer on another. The barrier for an electron is the second sheet's conduction edge less the first's, and for a hole the first's valence edge less the second's. Where a sheet's two faces are of different elements, the one named last faces the other sheet. A polar sheet's free structure may be given either way up. No sheet's stability was tested. Structures are Cartesian, in Å.", "method": "Each free sheet is relaxed in r²SCAN+rVV10 within its structure type, after a rough relaxation in PBEsol. Its band edges against the vacuum are HSE06's, with r²SCAN's shift by spin–orbit coupling. A slightly strained common cell, relaxed in r²SCAN+rVV10, adds the dipole that joining makes. It stands for a twisted or incommensurate stack, on which the spacing and binding depend. The sheets' mixing of states and screening of each other are left out, as are excitons, and an alloy is one ordered cell. All is in VASP, without spin polarisation.", "check_against_measurements": {"summary": "No barrier for electrons was scored against a measurement in this family. Five between dichalcogenides of Mo, W or Pt were missed by 0.07 eV on average (Baranowski 2017, Li 2021, Catanzaro 2023, Zhao 2024, Zhang 2025). The one that was found for another sheet, from MoS₂ into BN, is converted from two measurements for holes that disagree (Xing 2020, Huberich 2026), and the calculation is 1.3 eV under their mean. The barrier for holes failed its check, mostly through doubtful measurements that it missed by up to 2.8 eV, as from WSe₂ into SnS₂ (Zribi 2019). It was 0.4 to 0.5 eV too small into BN from three dichalcogenides (Ulstrup 2019, Sushko 2020, Magorrian 2022), and 0.4 too large from MoSe₂ into PbI₂ (Xiao 2020). From WS₂ into GaS it is 0.97 eV, against 0.58 for stoichiometric GaS and 0.92 for a sulphur-poor film (Lu 2021). The least change below is a guess from those misses. No binding energy was checked.", "properties": {"barrier for electrons": {"bar": "unchecked", "least_change_taken_as_resolved": "0.6 eV"}}, "failed": {"barrier for holes": "an error in a change of 1.12 eV, against a bar of 0.35 and 1.07 for predicting no change, mostly through three doubtful measurements among nine"}}, "caution": "Some of these results are doubtful; see the notes after them.", "first": {"name": "SnSe2", "formula": "SnSe2", "structure_type": "octahedra, like CdI₂", "edges_against_the_facing_vacuum_eV": {"r2SCAN": {"valence": -6.34, "conduction": -5.214}, "HSE06": {"valence": -6.574, "conduction": -5.08}, "HSE06_with_spin_orbit_shift": {"valence": -6.52, "conduction": -5.068}}, "edges_in_this_cell's_zone": ["Γ", "M"], "gap_eV": 1.452, "least_direct_gap_eV": 1.83, "vacuum_rise_from_far_to_facing_side_eV": -0.0, "before_relaxing": {"symbols": ["Se", "Sn", "Se"], "cell": [[3.7037, 0.0, 0.0], [-1.85185, 3.207498, 0.0], [0.0, 0.0, 16.922763]], "positions": [[-0.0, 2.138332, 7.0], [0.0, 0.0, 8.461381], [1.85185, 1.069166, 9.922763]]}, "relaxed": {"symbols": ["Se", "Sn", "Se"], "cell": [[3.819432, 0.0, 0.0], [-1.909716, 3.307725, 0.0], [0.0, 0.0, 17.158352]], "positions": [[-0.0, 2.20515, 7.0], [-0.0, 0.0, 8.579176], [1.909716, 1.102575, 10.158352]]}}, "second": {"name": "PbFI", "formula": "PbIF", "structure_type": "square, like PbFCl", "edges_against_the_facing_vacuum_eV": {"r2SCAN": {"valence": -6.856, "conduction": -4.096}, "HSE06": {"valence": -7.173, "conduction": -3.957}, "HSE06_with_spin_orbit_shift": {"valence": -6.892, "conduction": -4.119}}, "edges_in_this_cell's_zone": ["0.31 Å⁻¹ from Γ", "Γ"], "gap_eV": 2.774, "least_direct_gap_eV": 3.157, "vacuum_rise_from_far_to_facing_side_eV": 0.0, "before_relaxing": {"symbols": ["I", "Pb", "F", "F", "Pb", "I"], "cell": [[3.944, 0.0, 0.0], [0.0, 3.944, 0.0], [0.0, 0.0, 20.2392]], "positions": [[0.0, 1.972, 7.0], [1.972, 0.0, 8.89], [0.0, 0.0, 10.1196], [1.972, 1.972, 10.1196], [0.0, 1.972, 11.3492], [1.972, 0.0, 13.2392]]}, "relaxed": {"symbols": ["I", "Pb", "F", "F", "Pb", "I"], "cell": [[4.173174, 0.0, 0.0], [0.0, 4.173174, 0.0], [0.0, 0.0, 20.123695]], "positions": [[0.0, 2.086587, 7.0], [2.086587, 0.0, 8.608933], [0.0, 0.0, 10.061847], [2.086587, 2.086587, 10.061847], [0.0, 2.086587, 11.514761], [2.086587, 0.0, 13.123695]]}}, "alignment": "type I, with both carriers lowest in SnSe₂", "barriers_from_first_into_second_eV": {"electron": 0.894, "hole": 0.428}, "stack": {"principal_strains": [[-0.0053, -0.0208], [0.0222, 0.0054]], "spacing_A": 3.702, "rigid_binding_meV_per_A2": 10.76, "rise_of_second_sheet_by_the_dipole_eV": -0.055, "before_relaxing": {"symbols": ["Se", "Sn", "Se", "Se", "Sn", "Se", "Se", "Sn", "Se", "Se", "Sn", "Se", "Se", "Sn", "Se", "Se", "Sn", "Se", "Se", "Sn", "Se", "Se", "Sn", "Se", "Se", "Sn", "Se", "Se", "Sn", "Se", "Se", "Sn", "Se", "Se", "Sn", "Se", "Se", "Sn", "Se", "Se", "Sn", "Se", "Se", "Sn", "Se", "Se", "Sn", "Se", "I", "Pb", "F", "F", "Pb", "I", "I", "Pb", "F", "F", "Pb", "I", "I", "Pb", "F", "F", "Pb", "I", "I", "Pb", "F", "F", "Pb", "I", "I", "Pb", "F", "F", "Pb", "I", "I", "Pb", "F", "F", "Pb", "I", "I", "Pb", "F", "F", "Pb", "I", "I", "Pb", "F", "F", "Pb", "I", "I", "Pb", "F", "F", "Pb", "I", "I", "Pb", "F", "F", "Pb", "I", "I", "Pb", "F", "F", "Pb", "I"], "cell": [[13.487005, 0.0, 0.0], [4.100184, 14.597704, 0.0], [0.0, 0.0, 26.756047]], "positions": [[14.485149, 11.556515, 7.0], [13.959176, 13.685347, 8.579176], [12.408156, 12.164753, 10.158352], [10.857137, 10.644159, 7.0], [10.331163, 12.772991, 8.579176], [8.780144, 11.252397, 10.158352], [13.460103, 7.907089, 7.0], [12.93413, 10.035921, 8.579176], [11.38311, 8.515327, 10.158352], [7.229124, 9.731802, 7.0], [6.70315, 11.860634, 8.579176], [5.152131, 10.34004, 10.158352], [9.832091, 6.994733, 7.0], [9.306117, 9.123565, 8.579176], [7.755098, 7.602971, 10.158352], [12.435058, 4.257664, 7.0], [11.909084, 6.386495, 8.579176], [10.358064, 4.865901, 10.158352], [3.601111, 8.819446, 7.0], [3.075138, 10.948278, 8.579176], [15.011123, 9.427684, 10.158352], [6.204078, 6.082377, 7.0], [5.678104, 8.211208, 8.579176], [4.127085, 6.690614, 10.158352], [8.807045, 3.345307, 7.0], [8.281071, 5.474139, 8.579176], [6.730052, 3.953545, 10.158352], [11.410012, 0.608238, 7.0], [10.884038, 2.737069, 8.579176], [9.333019, 1.216475, 10.158352], [2.576065, 5.17002, 7.0], [2.050092, 7.298852, 8.579176], [13.986077, 5.778258, 10.158352], [5.179032, 2.432951, 7.0], [4.653059, 4.561782, 8.579176], [3.102039, 3.041188, 10.158352], [11.882183, 14.293585, 7.0], [7.256025, 1.824713, 8.579176], [5.705006, 0.304119, 10.158352], [1.55102, 1.520594, 7.0], [1.025046, 3.649426, 8.579176], [12.961031, 2.128832, 10.158352], [8.25417, 13.381228, 7.0], [3.628013, 0.912356, 8.579176], [6.177177, 13.989466, 10.158352], [4.626157, 12.468872, 7.0], [0.0, 0.0, 8.579176], [16.036169, 13.07711, 10.158352], [14.513146, 11.450044, 19.756047], [11.820661, 12.777108, 18.147114], [13.84617, 13.44064, 16.6942], [12.487637, 10.786512, 16.6942], [14.513146, 11.450044, 15.241286], [11.820661, 12.777108, 13.632352], [2.360092, 7.468852, 19.756047], [13.154612, 8.795916, 18.147114], [15.180121, 9.459448, 16.6942], [13.821588, 6.80532, 16.6942], [2.360092, 7.468852, 15.241286], [13.154612, 8.795916, 13.632352], [10.462128, 10.12298, 19.756047], [7.769643, 11.450044, 18.147114], [9.795152, 12.113576, 16.6942], [8.436619, 9.459448, 16.6942], [10.462128, 10.12298, 15.241286], [7.769643, 11.450044, 13.632352], [11.796079, 6.141788, 19.756047], [9.103594, 7.468852, 18.147114], [11.129103, 8.132384, 16.6942], [9.77057, 5.478256, 16.6942], [11.796079, 6.141788, 15.241286], [9.103594, 7.468852, 13.632352], [13.130029, 2.160596, 19.756047], [10.437545, 3.48766, 18.147114], [12.463054, 4.151192, 16.6942], [11.10452, 1.497064, 16.6942], [13.130029, 2.160596, 15.241286], [10.437545, 3.48766, 13.632352], [6.41111, 8.795916, 19.756047], [3.718625, 10.12298, 18.147114], [5.744134, 10.786512, 16.6942], [4.385601, 8.132384, 16.6942], [6.41111, 8.795916, 15.241286], [3.718625, 10.12298, 13.632352], [7.745061, 4.814724, 19.756047], [5.052576, 6.141788, 18.147114], [7.078085, 6.80532, 16.6942], [5.719552, 4.151192, 16.6942], [7.745061, 4.814724, 15.241286], [5.052576, 6.141788, 13.632352], [9.079011, 0.833532, 19.756047], [6.386527, 2.160596, 18.147114], [8.412036, 2.824128, 16.6942], [7.053502, 0.17, 16.6942], [9.079011, 0.833532, 15.241286], [6.386527, 2.160596, 13.632352], [3.694043, 3.48766, 19.756047], [14.488563, 4.814724, 18.147114], [3.027067, 5.478256, 16.6942], [1.668534, 2.824128, 16.6942], [3.694043, 3.48766, 15.241286], [14.488563, 4.814724, 13.632352], [9.128177, 14.104172, 19.756047], [2.335509, 0.833532, 18.147114], [4.361018, 1.497064, 16.6942], [7.102668, 13.44064, 16.6942], [9.128177, 14.104172, 15.241286], [2.335509, 0.833532, 13.632352], [5.077159, 12.777108, 19.756047], [15.871679, 14.104172, 18.147114], [0.31, 0.17, 16.6942], [16.538655, 12.113576, 16.6942], [5.077159, 12.777108, 15.241286], [15.871679, 14.104172, 13.632352]]}, "relaxed": {"symbols": ["Se", "Sn", "Se", "Se", "Sn", "Se", "Se", "Sn", "Se", "Se", "Sn", "Se", "Se", "Sn", "Se", "Se", "Sn", "Se", "Se", "Sn", "Se", "Se", "Sn", "Se", "Se", "Sn", "Se", "Se", "Sn", "Se", "Se", "Sn", "Se", "Se", "Sn", "Se", "Se", "Sn", "Se", "Se", "Sn", "Se", "Se", "Sn", "Se", "Se", "Sn", "Se", "I", "Pb", "F", "F", "Pb", "I", "I", "Pb", "F", "F", "Pb", "I", "I", "Pb", "F", "F", "Pb", "I", "I", "Pb", "F", "F", "Pb", "I", "I", "Pb", "F", "F", "Pb", "I", "I", "Pb", "F", "F", "Pb", "I", "I", "Pb", "F", "F", "Pb", "I", "I", "Pb", "F", "F", "Pb", "I", "I", "Pb", "F", "F", "Pb", "I", "I", "Pb", "F", "F", "Pb", "I", "I", "Pb", "F", "F", "Pb", "I"], "cell": [[13.487005, 0.0, 0.0], [4.100184, 14.597704, 0.0], [0.0, 0.0, 26.937518]], "positions": [[14.484029, 11.556236, 7.000349], [13.960733, 13.681794, 8.602096], [12.420572, 12.152249, 10.18918], [10.860203, 10.645534, 7.0], [10.331123, 12.77003, 8.59856], [8.798457, 11.248128, 10.193291], [13.457206, 7.913982, 7.006134], [12.935419, 10.034497, 8.603202], [11.373919, 8.513538, 10.205825], [7.230535, 9.735784, 7.003651], [6.702468, 11.858352, 8.601842], [5.167296, 10.33877, 10.201336], [9.828799, 6.998994, 7.005202], [9.307637, 9.123995, 8.6005], [7.740858, 7.603814, 10.199029], [12.432572, 4.253896, 7.012949], [11.906107, 6.390751, 8.600783], [10.358118, 4.875663, 10.20074], [3.602923, 8.826932, 7.004321], [3.075072, 10.945445, 8.601265], [15.016149, 9.427763, 10.206035], [6.198373, 6.081518, 7.007421], [5.67844, 8.21474, 8.599922], [4.110365, 6.696326, 10.194314], [8.807737, 3.344087, 7.015509], [8.278441, 5.476382, 8.603525], [6.736371, 3.959157, 10.208818], [11.407633, 0.615352, 7.017914], [10.884998, 2.737421, 8.618834], [9.333849, 1.206204, 10.217439], [2.573809, 5.166882, 7.008523], [2.047985, 7.303546, 8.597419], [13.978383, 5.787311, 10.194856], [5.178922, 2.434316, 7.019945], [4.651851, 4.562952, 8.61043], [3.108583, 3.040327, 10.215419], [11.879863, 14.301516, 7.012442], [7.257317, 1.823269, 8.617476], [5.705607, 0.290572, 10.21319], [1.552259, 1.525658, 7.018419], [1.025041, 3.649827, 8.613111], [12.966568, 2.122234, 10.21853], [8.249112, 13.386317, 7.008943], [3.629727, 0.909563, 8.615308], [6.176121, 13.972277, 10.203992], [4.624471, 12.471903, 7.003006], [0.001682, -0.004323, 8.606759], [16.04106, 13.059807, 10.1937], [14.511737, 11.449378, 19.936478], [11.820422, 12.779445, 18.349421], [13.847374, 13.442943, 16.922771], [12.486349, 10.784309, 16.91074], [14.515688, 11.449328, 15.489542], [11.803459, 12.789426, 13.923939], [2.359852, 7.468786, 19.93671], [13.154514, 8.79561, 18.352635], [15.180731, 9.459399, 16.91855], [13.822887, 6.80424, 16.911829], [2.357743, 7.469202, 15.489432], [13.158199, 8.795067, 13.891156], [10.461633, 10.123004, 19.935864], [7.769686, 11.451788, 18.350424], [9.794145, 12.109735, 16.924566], [8.437494, 9.459728, 16.90925], [10.463107, 10.120992, 15.489684], [7.745867, 11.453735, 13.914609], [11.796052, 6.142778, 19.936703], [9.102824, 7.466953, 18.351489], [11.131832, 8.134485, 16.923144], [9.773179, 5.479501, 16.915535], [11.792831, 6.142055, 15.488059], [9.122187, 7.466645, 13.899692], [13.130175, 2.160703, 19.937004], [10.437414, 3.487162, 18.349578], [12.464284, 4.153524, 16.924055], [11.101281, 1.49625, 16.919515], [13.129118, 2.160366, 15.486372], [10.439475, 3.474864, 13.90219], [6.41217, 8.796569, 19.935799], [3.719171, 10.123535, 18.351668], [5.741152, 10.785205, 16.91967], [4.386908, 8.134896, 16.915312], [6.410493, 8.795942, 15.49001], [3.703846, 10.12157, 13.897496], [7.745155, 4.815914, 19.937338], [5.052557, 6.140406, 18.350296], [7.079283, 6.804042, 16.92156], [5.724862, 4.152445, 16.918349], [7.740695, 4.811276, 15.486795], [5.073721, 6.132633, 13.912635], [9.078413, 0.833207, 19.937202], [6.386422, 2.160997, 18.35007], [8.413846, 2.823316, 16.924632], [7.048878, 0.173261, 16.919728], [9.081123, 0.838076, 15.486515], [6.385939, 2.158983, 13.893555], [3.693684, 3.487761, 19.937518], [14.48861, 4.812596, 18.349627], [3.027274, 5.480267, 16.925601], [1.673103, 2.822895, 16.918869], [3.690659, 3.484765, 15.486543], [14.500061, 4.800321, 13.913383], [9.128332, 14.103511, 19.937075], [2.33492, 0.835359, 18.349761], [4.359181, 1.495923, 16.923807], [7.099018, 13.444824, 16.914528], [9.13165, 14.108662, 15.488048], [2.335878, 0.844822, 13.899611], [5.077327, 12.776881, 19.937239], [15.870908, 14.105712, 18.349219], [0.309399, 0.172282, 16.923862], [16.536782, 12.108887, 16.914627], [5.08111, 12.779704, 15.488991], [15.866115, 14.122432, 13.915287]]}}, "notes_on_the_results": {"warnings": ["One barrier is too near zero for this method to settle the type of alignment."]}, "run_times": ["r²SCAN+rVV10 relaxation of a free sheet in VASP, on 8×8 k-points, 2 runs (3 to 6 atoms): 211 to 1,431 s each on 16 vCPUs (AMD EPYC).", "r²SCAN and HSE06 bands of a free sheet in VASP, on 12×12 k-points, 2 runs (3 to 6 atoms): 139 to 859 s each on 16 vCPUs (AMD EPYC, Intel Xeon).", "r²SCAN bands of a free sheet with spin–orbit coupling in VASP, on 24×24 k-points, 2 runs (3 to 6 atoms): 206 to 965 s each on 16 vCPUs (AMD EPYC).", "r²SCAN+rVV10 search for the stack's spacing in VASP, on 2×2 k-points (114 atoms): 15,215 s on 60 vCPUs (AMD EPYC).", "r²SCAN+rVV10 relaxation of the stack in VASP, on 2×2 k-points (114 atoms): 5,216 s on 60 vCPUs (AMD EPYC).", "r²SCAN+rVV10 energy and dipole of the stack in VASP, on 2×2 k-points (114 atoms): 3,370 s on 60 vCPUs (AMD EPYC).", "r²SCAN+rVV10 energy and dipole of the stack's lower sheet in VASP, on 2×2 k-points (48 atoms): 817 s on 60 vCPUs (AMD EPYC).", "r²SCAN+rVV10 energy and dipole of the stack's upper sheet in VASP, on 2×2 k-points (66 atoms): 2,251 s on 60 vCPUs (AMD EPYC)."]}